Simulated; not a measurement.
{"film": "amorphous In–Si oxide (In:Si = 5:1)", "defect": "one added H", "series": "Added H atoms in amorphous In–Si oxide (In:Si = 5:1), from site to site", "method": "Plane-wave PAW DFT in our DFT code, at the one k-point (¼, ¼, ¼) and at the film's own fixed lattice. r²SCAN found the structures, with the middle of a smooth cutoff at 330 eV in the searches and then at 540 eV. HSE06, DD-PBE0 and HISS are single points at those structures, at 510 eV. DD-PBE0 has 1/ε∞ = 0.274 of exact exchange, by the film's calculated ε∞, and HISS is a double range-separated hybrid. An even number of electrons was relaxed without spin, and then tested for a lower magnetic state in r²SCAN, but in the hybrids only at saddles with a narrow gap. \"HSE06, relaxed\" is no single point, but has each structure converged again in HSE06. At each charge DFT relaxed starting structures about the site, and for a full shell that stayed there a learned potential proposed more. The lowest form at the site was taken, which needn't be the lowest in the cell. Where hops were searched, it then settled, step by step, into any lower minimum that it reaches with its electrons kept, either over less than 0.2 eV or, if that minimum is no hop away, by a way no higher than its lowest hop. Values are for the settled form unless they say otherwise. H was searched throughout one sphere, of radius 3.5 Å about an O, so its forms lie at different places. At +1 it's a hydroxyl. At −1 it was searched as H⁻ on metal, and separately as a hydroxyl beside two electrons that metals trap within 4.2 Å of the H, and a level takes the lower of those in each method unless it says otherwise. That second search mostly began by drawing two metals together as the O between them made way, or by making room for a lone pair on any Sn, Sb or Ge. It had no learned potential, hops or settling, so how fast its form arises is unknown, and charge 0 wasn't started from it. A hop moves an O or H by over 1.5 Å to another site, or changes what an H is bonded to. It keeps any trapped electrons at every minimum and saddle on its way, and in r²SCAN has a barrier back of at least 0.15 eV. Its barrier is r²SCAN's highest saddle over the start, with no zero-point energy or correction for images. Where it has several, those within 0.1 eV of that one were tested too, and some lower ones, as where its prefactor is large. Its rate adds the waiting time over any of them that lengthens the wait by a quarter or more in some method. An untested one may still be the slowest. A rate is along that one way, and counts no time in any minimum but the start. A hop's end may fall further. A single hop may be undone, so these aren't the activation energies of diffusion. Climbing-image nudged elastic bands (NEBs) ran towards the likeliest neighbouring minima. A saddle was sought at each hump, and any that converged was relaxed down both sides, until saddles, or NEBs with no hump, joined the two ends, or a few rounds had run. The lowest hops found are given, with each sort of end in turn. Rates are from harmonic transition-state theory with quantum modes and no thermal expansion, times Skodje and Truhlar's tunnelling factor for a parabolic barrier. A prefactor is one saddle's rate divided by exp(−barrier/kT), so it includes the zero-point energy, which the barrier leaves out. Every method's rate has r²SCAN's prefactor, in which any other mode within 15 cm⁻¹ of zero counts as 15. The modes are the whole cell's, at the lower cutoff. Structures and charges are r²SCAN's. A metal counts as bonded to O and to H within 2.65 and 2.45 Å for In and 2.15 and 1.95 Å for Si. A bond to O is broken or made if it passes that by 0.15 Å on both sides. Coordinates are in Å from the O, the vacant site, the H or the middle of two H.", "film's_making": "The film is modelled by 6 cubic and periodic cells of 155 atoms, with no surface and no hydrogen of their own. They're fully oxidised (In at +3, Si at +4), so no cation dopes them, and they have no carriers. A learned potential cooled each from a melt, at 30 K/ps from 1,900 to 700 K, at no pressure. Its cations began mixed at random, and cells so small can't show whether they would separate. r²SCAN relaxed the cells to zero pressure, though a cube keeps a shear stress, mostly of 1 to 2 GPa, and aged them: it put a vacancy (neutral, and +2) or a proton at each O, or a hydride beside each metal atom, relaxed, undid that and relaxed again, and kept forms that were over 0.04 eV lower with no O–O or metal–metal bond. A wider search can still find lower ones. A sputtered or ALD film isn't made so, and its structure may differ.", "known_errors": "A random sample of defects was repeated, across some tens of amorphous oxides of In or Sn with various other cations. At the same structures, 55 r²SCAN barriers differed in VASP by 0.04 eV (root mean square; 5% of their mean). Against the RPA at the same structures, 227 barriers differed by 14% of their mean in r²SCAN, 8% in HSE06, 7% in DD-PBE0 and 18% in HISS (root mean squares). On average r²SCAN's were 7% lower, and HISS's 7% higher. The following tests are of the same methods in amorphous In–Ga–Zn oxides, and not in this film. At 34 sites r²SCAN's search was repeated with twice the effort and another seed. Of their 50 lowest barriers, 37 stayed within 0.05 eV. The rest moved by a median of 24%, and three several-fold, mostly as the defect began in another form. At the full cutoff and with opposite finite differences, 12 hops' r²SCAN prefactors moved by 0.08 of a decade (root mean square; 20%), but the harmonic approximation itself wasn't tested. Converged again in cells eight times as large, in r²SCAN at the lower cutoff, 61 barriers moved by 0.10 eV (root mean square; 12% of their mean), and most where the defect rearranges the film widely. Nine more had saddles whose filled level lay over r²SCAN's conduction edge or within 0.3 eV of it, and at least four of those ionised. Even with their electrons kept at the defect, the nine fell by 25% on average (17% in HSE06 at those structures), and two by over 75%. ", "lab_check": "Nothing that this method gives for defects in this film has been checked against measurements. Against six measured amorphous oxides with Sn or Mg, HSE06's gaps were on average 31% too narrow, and HISS's and DD-PBE0's 12 and 15% off (root mean squares). What follows is of the same method in oxides of In, Ga and Zn alone. We found no measurement of single hops in a film, or of H⁻'s, so only H⁺'s long-range diffusion was tested. For H⁺ in crystalline In₂O₃, HSE06's diffusivity at 450 °C was 6 times the measured one, within our bar of 30 times, but its activation energy was 44% (0.21 eV) too high, which misses our bar of 25%. In amorphous InGaZnO₄, HSE06's diffusivity (a geometric mean of eight cells) was off from four measured ones by a factor of 12 (from the logarithms' root mean square), within the bar of 30, being about 12 times too low at 100 °C and 19 times too high at 400. Its activation energy was 54% (0.44 eV) over the slope through those four, which misses the bar of 25%, and the other methods' were 46 to 68% over. The search was widened after the first comparison, in which HSE06 had a factor of 14 and 61%. The four are from one study, by way of a later paper's figure, of films rich in H whose ratio we took to be 1:1:1, and don't lie on one line: deuterium's slope up to 200 °C is 0.89 eV, and H's from 300 °C is 1.29. In crystalline ZnO, where we set no bar as measured slopes disagree, HSE06's diffusivity at 300 °C was about 85 times two measured ones, which traps may lower. Models of films' anneals and transistors' drift that were built on like calculations have missed their tests against measurements.", "cell": {"atoms": "In50 Si10 O95", "side_Å": 12.71, "film's_density_g/cm³": 6.14}, "site": "cell 2, site 80, an O that was chosen at random, apart from its cell's others", "charges": [{"charge": "+1", "start": {"hydrogen_is": "a hydroxyl", "hydrogen": [{"nearest_O_Å": 0.981, "next_O_Å": 1.76, "between_those_O_Å": 2.7, "nearest_O's_metals": "In at 2.18 Å (6 O), In at 2.26 Å (6 O), In at 2.29 Å (6 O)", "Bader_charge_e": 0.62}]}, "search": "17 relaxations at neighbouring places, 32 NEBs and 25 saddles, after pooling with another search in this cell", "hops": [{"hop": "the proton moves to another O", "saddles_on_the_way": 2, "at_the_highest": "H turns on its O", "H_moves_Å": [3.8], "film's_change": {"furthest_move": "In by 0.80 Å", "move_over_0.5_Å": "1 In", "bonds_broken": "1 In–O", "bonds_made": "2 In–O"}, "saddle": {"its_unstable_mode_moves_most": "H", "hydrogen": [{"nearest_O_Å": 0.964, "next_O_Å": 2.21, "between_those_O_Å": 3.0, "nearest_O's_metals": "In at 2.08 Å (5 O), In at 2.16 Å (7 O)", "Bader_charge_e": 0.56}], "atoms_within_3.5_Å_of_the_moving_H_xyz": "H 0.00 0.00 0.00; O 0.41 0.86 0.13; O 0.62 -2.13 -0.03; In 2.43 0.34 0.11; In -2.36 -0.81 -0.14; O -1.67 -0.20 -2.11; O -2.38 1.16 0.78; In -0.86 2.60 0.33; Si 1.44 -2.20 1.36; O 0.73 -1.34 2.55; O -1.93 -1.68 1.64; O 2.67 -0.95 -1.70; O 2.87 -1.44 1.10; O 1.36 1.43 -2.86", "imaginary_wavenumber_cm⁻¹": 338}, "end": {"hydrogen_is": "a hydroxyl", "hydrogen": [{"nearest_O_Å": 0.973, "next_O_Å": 2.16, "between_those_O_Å": 3.0, "nearest_O's_metals": "In at 2.11 Å (5 O), In at 2.23 Å (7 O)", "Bader_charge_e": 0.58}]}, "end_over_the_start_eV": {"r²SCAN": 0.55, "HSE06": 0.61, "DD-PBE0": 0.63, "HISS": 0.74}, "barrier_eV": {"r²SCAN": 0.82, "HSE06": 0.86, "DD-PBE0": 0.87, "HISS": 0.95, "HSE06, relaxed": 0.87}, "barrier's_range_across_methods": {"eV": 0.14, "percent_of_their_mean": 16}, "zero-point_change_eV": -0.05, "rates": {"100 °C": {"prefactor_THz": 61.0, "log10_of_the_rate_per_second": {"r²SCAN": 2.7, "HSE06": 2.2, "DD-PBE0": 2.0, "HISS": 0.9, "HSE06, relaxed": 2.0}, "range_in_decades": 1.8, "H's_rate_over_D's": 1.4}, "250 °C": {"prefactor_THz": 53.0, "log10_of_the_rate_per_second": {"r²SCAN": 5.8, "HSE06": 5.5, "DD-PBE0": 5.3, "HISS": 4.5, "HSE06, relaxed": 5.3}, "range_in_decades": 1.3, "H's_rate_over_D's": 1.4}, "400 °C": {"prefactor_THz": 52.0, "log10_of_the_rate_per_second": {"r²SCAN": 7.6, "HSE06": 7.3, "DD-PBE0": 7.2, "HISS": 6.6, "HSE06, relaxed": 7.2}, "range_in_decades": 1.0, "H's_rate_over_D's": 1.3}}, "notes": ["At the end, relaxing in HSE06 led to another structure, with a move of 0.9 Å, so that has no value."]}, {"hop": "the proton moves to another O", "saddles_on_the_way": 1, "H_moves_Å": [1.77], "film's_change": {"furthest_move": "O by 0.67 Å", "move_over_0.5_Å": "1 O", "bonds_broken": "1 In–O"}, "saddle": {"its_unstable_mode_moves_most": "H", "hydrogen": [{"nearest_O_Å": 1.161, "next_O_Å": 1.38, "between_those_O_Å": 2.53, "nearest_O's_metals": "In at 2.13 Å (6 O), In at 2.13 Å (5 O), In at 2.46 Å (6 O)", "Bader_charge_e": 0.61}], "atoms_within_3.5_Å_of_the_moving_H_xyz": "H 0.00 0.00 0.00; O -0.27 -1.11 -0.23; O 0.27 1.35 0.07; O 1.82 -0.41 1.38; In -1.64 1.97 -0.51; In 0.78 -2.24 1.24; In 1.46 1.52 -1.72; O -2.61 0.40 0.85; O -0.67 1.28 -2.39; In -2.35 -1.55 -0.05; In -0.53 -0.95 -2.67; O 1.52 -0.53 -2.48; Si 3.20 -0.40 0.52; O -0.33 -1.61 2.93; In 1.23 0.89 3.01; O -0.75 1.32 3.07; O 3.32 0.97 -0.37; O 3.04 -1.62 -0.63", "imaginary_wavenumber_cm⁻¹": 818}, "end": {"hydrogen_is": "a hydroxyl", "hydrogen": [{"nearest_O_Å": 0.98, "next_O_Å": 2.06, "between_those_O_Å": 2.65, "nearest_O's_metals": "In at 2.15 Å (6 O), In at 2.17 Å (5 O), In at 2.49 Å (6 O)", "Bader_charge_e": 0.61}]}, "end_over_the_start_eV": {"r²SCAN": 0.75, "HSE06": 0.69, "DD-PBE0": 0.68, "HISS": 0.65, "HSE06, relaxed": 0.64}, "barrier_eV": {"r²SCAN": 1.21, "HSE06": 1.17, "DD-PBE0": 1.18, "HISS": 1.2, "HSE06, relaxed": 1.17}, "barrier's_range_across_methods": {"eV": 0.04, "percent_of_their_mean": 4}, "zero-point_change_eV": -0.1, "rates": {"100 °C": {"prefactor_THz": 550.0, "log10_of_the_rate_per_second": {"r²SCAN": -1.7, "HSE06": -1.1, "DD-PBE0": -1.2, "HISS": -1.4, "HSE06, relaxed": -1.1}, "range_in_decades": 0.6, "H's_rate_over_D's": 4.2}, "250 °C": {"prefactor_THz": 200.0, "log10_of_the_rate_per_second": {"r²SCAN": 2.6, "HSE06": 3.0, "DD-PBE0": 2.9, "HISS": 2.8, "HSE06, relaxed": 3.0}, "range_in_decades": 0.4, "H's_rate_over_D's": 2.8}, "400 °C": {"prefactor_THz": 120.0, "log10_of_the_rate_per_second": {"r²SCAN": 5.0, "HSE06": 5.3, "DD-PBE0": 5.2, "HISS": 5.1, "HSE06, relaxed": 5.3}, "range_in_decades": 0.3, "H's_rate_over_D's": 2.2}}}, {"hop": "the proton moves to another O", "saddles_on_the_way": 2, "at_the_highest": "H turns on its O", "H_moves_Å": [3.58], "film's_change": {"furthest_move": "In by 0.29 Å"}, "saddle": {"its_unstable_mode_moves_most": "H", "hydrogen": [{"nearest_O_Å": 0.963, "next_O_Å": 1.95, "between_those_O_Å": 2.73, "nearest_O's_metals": "In at 2.12 Å (6 O), In at 2.25 Å (6 O)", "Bader_charge_e": 0.5}], "atoms_within_3.5_Å_of_the_moving_H_xyz": "H 0.00 0.00 0.00; O -0.36 -0.06 0.89; O 1.08 1.29 -0.99; In 1.22 -0.68 -1.63; In 1.11 1.64 1.07; O -1.01 -0.93 -1.78; In -2.26 -0.16 -0.04; O -1.85 2.08 -0.69; O 2.77 -1.22 -0.09; O 1.09 -2.58 1.47; O 1.80 0.27 2.59; O -2.59 1.42 1.60; O -0.44 3.03 1.41; Si -1.93 2.71 0.83", "imaginary_wavenumber_cm⁻¹": 383}, "end": {"hydrogen_is": "a hydroxyl", "hydrogen": [{"nearest_O_Å": 0.985, "next_O_Å": 1.74, "between_those_O_Å": 2.7, "nearest_O's_metals": "In at 2.25 Å (6 O), In at 2.31 Å (6 O), In at 2.32 Å (6 O)", "Bader_charge_e": 0.6}]}, "end_over_the_start_eV": {"r²SCAN": 0.17, "HSE06": 0.18, "DD-PBE0": 0.19, "HISS": 0.23, "HSE06, relaxed": 0.2}, "barrier_eV": {"r²SCAN": 1.33, "HSE06": 1.3, "DD-PBE0": 1.29, "HISS": 1.3, "HSE06, relaxed": 1.3}, "barrier's_range_across_methods": {"eV": 0.04, "percent_of_their_mean": 3}, "zero-point_change_eV": 0.0, "other_saddles_that_slow_it": [{"over_r²SCAN's_highest_eV": {"r²SCAN": -0.1, "HSE06": -0.05, "DD-PBE0": -0.03, "HISS": 0.04}, "imaginary_wavenumber_cm⁻¹": 1151, "zero-point_change_eV": -0.1, "prefactor_THz": {"100 °C": 120.0, "250 °C": 38.0, "400 °C": 21.0}}], "rates": {"100 °C": {"prefactor_THz": 6.9, "log10_of_the_rate_per_second": {"r²SCAN": -5.2, "HSE06": -4.7, "DD-PBE0": -4.7, "HISS": -4.8, "HSE06, relaxed": -4.8}, "range_in_decades": 0.5, "H's_rate_over_D's": 1.3}, "250 °C": {"prefactor_THz": 7.7, "log10_of_the_rate_per_second": {"r²SCAN": 0.0, "HSE06": 0.4, "DD-PBE0": 0.4, "HISS": 0.2, "HSE06, relaxed": 0.3}, "range_in_decades": 0.4, "H's_rate_over_D's": 1.2}, "400 °C": {"prefactor_THz": 8.3, "log10_of_the_rate_per_second": {"r²SCAN": 2.9, "HSE06": 3.1, "DD-PBE0": 3.1, "HISS": 2.9, "HSE06, relaxed": 3.1}, "range_in_decades": 0.2, "H's_rate_over_D's": 1.3}}, "notes": ["Its rates, and H's over D's (in r²SCAN), count the other saddle given too, while the barrier and the prefactor beside them are those of r²SCAN's highest alone. A height over it is from single points at both saddles, as the search left them, with spin tested only at a narrow gap. Relaxed HSE06 takes HSE06's."]}, {"hop": "the proton moves to another O", "saddles_on_the_way": 1, "H_moves_Å": [3.88], "film's_change": {"furthest_move": "In by 0.35 Å", "bonds_broken": "1 In–O", "bonds_made": "1 In–O"}, "saddle": {"its_unstable_mode_moves_most": "H", "hydrogen": [{"nearest_O_Å": 0.97, "next_O_Å": 2.2, "between_those_O_Å": 2.79, "nearest_O's_metals": "Si at 1.67 Å (4 O), In at 2.05 Å (5 O)", "Bader_charge_e": 0.63}], "atoms_within_3.5_Å_of_the_moving_H_xyz": "H 0.00 0.00 0.00; O 0.75 -0.51 0.35; O -0.85 -0.58 -1.94; Si 2.21 0.28 0.22; In -0.28 -2.10 1.12; O 1.81 1.28 -0.96; O -0.99 1.45 1.69; In -0.01 1.33 -2.14; O -2.17 -1.44 0.94; O -1.28 2.51 -0.90; O 2.47 0.92 1.70; O 0.20 -3.20 -0.84; O 0.21 -1.12 3.15; O 3.35 -0.69 -0.36; In -3.25 0.38 1.21", "imaginary_wavenumber_cm⁻¹": 592}, "end": {"hydrogen_is": "a hydroxyl", "hydrogen": [{"nearest_O_Å": 0.992, "next_O_Å": 1.69, "between_those_O_Å": 2.64, "nearest_O's_metals": "Si at 1.65 Å (4 O), In at 2.27 Å (5 O)", "Bader_charge_e": 0.67}]}, "end_over_the_start_eV": {"r²SCAN": 0.7, "HSE06": 0.77, "DD-PBE0": 0.79, "HISS": 0.87, "HSE06, relaxed": 0.79}, "barrier_eV": {"r²SCAN": 1.43, "HSE06": 1.56, "DD-PBE0": 1.59, "HISS": 1.72, "HSE06, relaxed": 1.6}, "barrier's_range_across_methods": {"eV": 0.29, "percent_of_their_mean": 18}, "zero-point_change_eV": -0.06, "rates": {"100 °C": {"prefactor_THz": 92.0, "log10_of_the_rate_per_second": {"r²SCAN": -5.4, "HSE06": -7.1, "DD-PBE0": -7.5, "HISS": -9.3, "HSE06, relaxed": -7.6}, "range_in_decades": 3.9, "H's_rate_over_D's": 1.5}, "250 °C": {"prefactor_THz": 71.0, "log10_of_the_rate_per_second": {"r²SCAN": 0.0, "HSE06": -1.2, "DD-PBE0": -1.5, "HISS": -2.7, "HSE06, relaxed": -1.5}, "range_in_decades": 2.8, "H's_rate_over_D's": 1.4}, "400 °C": {"prefactor_THz": 66.0, "log10_of_the_rate_per_second": {"r²SCAN": 3.1, "HSE06": 2.1, "DD-PBE0": 1.9, "HISS": 0.9, "HSE06, relaxed": 1.9}, "range_in_decades": 2.1, "H's_rate_over_D's": 1.4}}}]}, {"charge": "−1", "start": {"hydrogen_is": "H on metal", "hydrogen": [{"nearest_O_Å": 2.353, "its_metals": "In at 1.79 Å (5 O)", "Bader_charge_e": -0.41}]}, "search": "64 relaxations at neighbouring places, 21 NEBs and 25 saddles", "ionising": "It can give electrons to the conduction band, as it becomes a hydroxyl. In r²SCAN the lowest such way found has its top 0.63 eV over the start. That is only an upper bound, and has no rate, since the band lies well over its true edge at this k-point. That way is lower than any hop that was found at this charge, so in r²SCAN it would probably ionise first.", "hops": [{"hop": "H moves among the metals", "saddles_on_the_way": 3, "H_moves_Å": [4.39], "film's_change": {"furthest_move": "O by 1.84 Å", "move_over_0.5_Å": "11 O and 1 In", "bonds_broken": "9 In–O", "bonds_made": "7 In–O"}, "saddle": {"its_unstable_mode_moves_most": "H", "hydrogen": [{"nearest_O_Å": 2.136, "its_metals": "In at 1.71 Å (5 O)", "Bader_charge_e": -0.33}], "atoms_within_3.5_Å_of_the_moving_H_xyz": "H 0.00 0.00 0.00; In 1.37 -0.12 1.01; O -1.29 -1.11 1.29; O 0.34 1.21 -1.74; Si 0.13 2.26 -0.45; O -1.39 2.12 0.13; In -2.52 0.31 0.53; O 1.31 2.19 0.66; O 2.76 0.16 -0.76; O 1.92 -2.17 0.27; O 0.73 -0.12 3.21", "imaginary_wavenumber_cm⁻¹": 32}, "end": {"hydrogen_is": "H on metal", "hydrogen": [{"nearest_O_Å": 2.453, "its_metals": "In at 1.94 Å (5 O), In at 1.98 Å (5 O)", "Bader_charge_e": -0.46}]}, "end_over_the_start_eV": {"r²SCAN": 0.55, "HSE06": 0.47, "DD-PBE0": 0.46, "HISS": 0.36, "HSE06, relaxed": 0.47}, "barrier_eV": {"r²SCAN": 0.98, "HSE06": 0.86, "DD-PBE0": 0.85, "HISS": 0.76, "HSE06, relaxed": 0.85}, "barrier's_range_across_methods": {"eV": 0.21, "percent_of_their_mean": 25}, "zero-point_change_eV": 0.03, "rates": {"100 °C": {"prefactor_THz": 2.1, "log10_of_the_rate_per_second": {"r²SCAN": -0.9, "HSE06": 0.7, "DD-PBE0": 0.8, "HISS": 2.0, "HSE06, relaxed": 0.9}, "range_in_decades": 2.9, "H's_rate_over_D's": 0.9}, "250 °C": {"prefactor_THz": 2.9, "log10_of_the_rate_per_second": {"r²SCAN": 3.0, "HSE06": 4.2, "DD-PBE0": 4.3, "HISS": 5.1, "HSE06, relaxed": 4.3}, "range_in_decades": 2.1, "H's_rate_over_D's": 0.9}, "400 °C": {"prefactor_THz": 3.3, "log10_of_the_rate_per_second": {"r²SCAN": 5.2, "HSE06": 6.1, "DD-PBE0": 6.2, "HISS": 6.8, "HSE06, relaxed": 6.2}, "range_in_decades": 1.6, "H's_rate_over_D's": 1.0}}}, {"hop": "from H on metal to a hydroxyl", "saddles_on_the_way": 3, "H_moves_Å": [2.41], "film's_change": {"furthest_move": "O by 1.55 Å", "move_over_0.5_Å": "5 O", "bonds_broken": "3 In–O", "bonds_made": "3 In–O"}, "saddle": {"its_unstable_mode_moves_most": "H", "hydrogen": [{"nearest_O_Å": 1.515, "its_metals": "In at 1.77 Å (4 O)", "Bader_charge_e": -0.05}], "atoms_within_3.5_Å_of_the_moving_H_xyz": "H 0.00 0.00 0.00; O -0.44 -0.49 1.37; In 0.13 -0.44 -1.71; In -0.60 1.52 2.01; In 1.57 -0.93 1.91; O -1.98 -1.32 -1.42; In -1.76 -2.05 0.77; O 1.62 1.22 2.02; O -2.31 1.76 0.76; O 2.99 -0.80 0.20; O 0.90 -2.47 -2.02; O 0.45 1.92 -2.82; O -2.23 1.77 -2.01", "imaginary_wavenumber_cm⁻¹": 735}, "end": {"hydrogen_is": "a hydroxyl", "hydrogen": [{"nearest_O_Å": 0.999, "next_O_Å": 2.69, "between_those_O_Å": 2.88, "nearest_O's_metals": "In at 2.21 Å (6 O), In at 2.23 Å (5 O), In at 2.24 Å (6 O)", "Bader_charge_e": 0.47}], "trapped_electrons": {"of_the_highest_filled_level": "In with 3 O has 28% (and gains 0.99 e)"}}, "end_over_the_start_eV": {"r²SCAN": 0.41, "HSE06": 0.3, "DD-PBE0": 0.33, "HISS": 0.45, "HSE06, relaxed": 0.29}, "barrier_eV": {"r²SCAN": 0.99, "HSE06": 0.98, "DD-PBE0": 1.01, "HISS": 1.09, "HSE06, relaxed": 0.97}, "barrier's_range_across_methods": {"eV": 0.13, "percent_of_their_mean": 13}, "zero-point_change_eV": -0.06, "rates": {"100 °C": {"prefactor_THz": 550.0, "log10_of_the_rate_per_second": {"r²SCAN": 1.4, "HSE06": 1.5, "DD-PBE0": 1.1, "HISS": 0.0, "HSE06, relaxed": 1.7}, "range_in_decades": 1.7, "H's_rate_over_D's": 1.9}, "250 °C": {"prefactor_THz": 380.0, "log10_of_the_rate_per_second": {"r²SCAN": 5.1, "HSE06": 5.1, "DD-PBE0": 4.9, "HISS": 4.1, "HSE06, relaxed": 5.3}, "range_in_decades": 1.2, "H's_rate_over_D's": 1.6}, "400 °C": {"prefactor_THz": 330.0, "log10_of_the_rate_per_second": {"r²SCAN": 7.1, "HSE06": 7.2, "DD-PBE0": 7.0, "HISS": 6.3, "HSE06, relaxed": 7.3}, "range_in_decades": 1.0, "H's_rate_over_D's": 1.5}}, "notes": ["At the end, in r²SCAN, the highest filled level lies over the conduction edge or within 0.3 eV of it, so in a larger cell the band may take its electrons."]}]}], "note_on_the_runs": "A run of rough relaxations has up to four, with the time of all and the steps of the longest.", "run_times": ["rough r²SCAN relaxations of a search, in our DFT code, 23 runs (156 atoms): 171 to 3,128 s each on 4 vCPUs (AMD EPYC, Intel Xeon).", "rough r²SCAN bands, with their saddles and descents, in our DFT code, 53 runs (156 atoms): 128 to 3,005 s each on 4 vCPUs (AMD EPYC, Intel Xeon).", "r²SCAN saddle search and single point, in our DFT code, 8 runs (156 atoms): 357 to 738 s each on 8 vCPUs (AMD EPYC, Intel Xeon).", "a rough r²SCAN saddle and its descents, in our DFT code (156 atoms): 450 s on 4 vCPUs (AMD EPYC 9755).", "single points in HSE06, DD-PBE0, HISS, with the search for lower states, in our DFT code, 12 runs (156 atoms): 36 to 45 s each on one H100.", "HSE06 saddle search and single point, in our DFT code, 6 runs (156 atoms): 30 to 87 s each on one H100.", "r²SCAN relaxation and single point, in our DFT code, 6 runs (156 atoms): 184 to 683 s each on 8 vCPUs (AMD EPYC, Intel Xeon).", "HSE06 relaxation and single point, in our DFT code, 6 runs (156 atoms): 21 to 62 s each on one H100.", "the whole cell's rough r²SCAN force constants, by finite differences, in our DFT code, 9 runs (156 atoms): 137 to 190 s each on one H100.", "single points in r²SCAN, HSE06, DD-PBE0, HISS, with the search for lower states, in our DFT code, 2 runs (156 atoms): 38 to 47 s each on one H100."]}